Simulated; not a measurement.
{"step": "Ni(tmeda)Cl2* → Ni(CH3N(CH2)CH2CH2N(CH3)CH3)Cl2* + H*", "covered_by": "Ni*, 36 in the cell, or 21.9 a nm²", "abbreviations": {"tmeda": "tetramethylethylenediamine, C6H16N2"}, "face": "NiAl(110)", "about": "Part of a network of reactions for the thermal atomic layer deposition of NiAl on itself. The slab was cut from the crystal at rev-vdW-DF2's lattice (a = 2.881 Å), and is 6.2 Å thick, with its lowest 50% of atoms held and Al and Ni outermost. In rev-vdW-DF2 it had the lowest surface energy of 8 endings of 5 low-index faces that aren't polar, each in its smallest cell, at chemical potentials midway between those of the film's equilibria with its two neighbouring solids. In rev-vdW-DF2's tests of this slab with Cl, CO and an adatom, a finer k-mesh than the energies' moved an energy of adsorption by up to 0.02 eV (1.2%), a wider cell (where the site was the same) by 0.01 eV (1.1%), and more held layers by 0.04 eV (2.9%), where the percentages are of those energies' mean size.", "method": "Plane-wave PAW DFT in our DFT code. rev-vdW-DF2 made the structures and vibrations, from starts that learned potentials proposed, and r²SCAN+rVV10, optB88-vdW and RPBE are single points on those structures. optB88-vdW is close kin to rev-vdW-DF2, so their agreement shows little. RPBE has no dispersion, so it binds large fragments too weakly, to the slab and to each other. A star marks what is adsorbed. Energies are electronic, with no zero-point energy unless they say so. PET-MAD ran with D3 dispersion. The slab is Al56Ni56, with its lowest 56 atoms held, in a cell of 1.64 nm² by 27.5 Å, with a dipole correction. Its k-mesh is 2×2 shifted for structures and 3×3 for energies, which are extrapolated from a Gaussian smearing of 0.2 eV. Each energy had a search for lower electronic states. rev-vdW-DF2's also tested for a magnet, and the other methods have spin only where it found one. In a bond or a structure the slab's atoms are marked (s) and the layer's (l), and z is from the slab's highest atom under the layer alone. Atoms count as bonded within 1.22 times the sum of their covalent radii plus 0.1 Å, and hollows of different stacking aren't told apart. Wavenumbers are with the slab held still, so by the reduced mass the stretch of a bond to one of its atoms is too low, by up to about half where that atom is much the lighter. The layer is held still too, so the stretch of a heavy atom's bond to one of its light atoms can be several times too low. The layer serves as the surface. Its atoms stay near their places in the lowest arrangement found in which all touch the slab, and none of the slab's moves by over about 1.8 Å. Each energy is taken against that layer alone. Whatever the equation names is added to the whole layer. Whether such a layer would form, or last at a process's temperature, isn't tested here. Each reactant and product is at its lowest found, in a cell of its own with the whole layer. But Ni(tmeda)Cl2* was sought by landing the free molecule, so a lower form may lie behind a barrier. A path may pass through such a form, and the values still count from the given one.", "the_layer_alone_in_rev-vdW-DF2": {"copies_by_their_bonds": {"Ni to 2 Al and 1 Ni": 16, "Ni to 2 Al and 2 Ni": 6, "Ni to 1 Al": 6, "Ni to 1 Al and 2 Ni": 4, "Ni to 1 Ni": 4}, "contacts_of_bonding_length_between_copies": {"Ni–Ni": 108}}, "search": "The learned potential PET-MAD began 18 scans and 40 guesses with the bonds half made, and refined the lowest. DFT tried 3 of its lowest paths, and a lower one may exist. Moves between sites are taken to be faster than the step.", "known_errors": ["Against 15 barriers of small molecules on Ru, Rh, Ir and NiAl, derived from measurements (three are those of functionals that match molecular beams, one of them RPBE), the mean absolute error was 0.41 eV (46% of the mean size) in rev-vdW-DF2, 0.50 (55%) in r²SCAN+rVV10, 0.35 (39%) in optB88-vdW and 0.16 (18%) in RPBE. On average rev-vdW-DF2 put the 7 from the gas 0.56 eV (77%) too low, the 5 splittings on the surface 0.29 eV (31%) too low and the 3 recombinations 0.28 eV (22%) too high. In rev-vdW-DF2, 29 differences between them of over 0.2 eV (0.87 on average) were 58% off, and 86% had the right sign. So rev-vdW-DF2 missed our pass mark (0.2 eV and 25%, with differences under 50% off and 85% right in sign). RPBE met it. Trends between faces are barely tested. No measured case had a halogen, a precursor or a large ligand, or was on Mo or a silicide.", "In all 26 whole reactions that were checked against tabulated enthalpies (of metal halides, carbonyls and RuO₄), all four methods put the way from the gaseous precursor to the film too far uphill, by a mean 1.6 to 1.9 eV a molecule (47% to 57% of the mean size). Their spread doesn't show this error, and how it's shared among the steps is unknown.", "That check is of clean faces. Among spectators only two values were checked, water's binding among O on Ru and CO's barrier to burning among O on Rh (with 0.44 of a layer, against the measured 0.5), and the mean absolute error was 0.18 eV (20% of the mean size) in rev-vdW-DF2, 0.33 (37%) in r²SCAN+rVV10, 0.18 (21%) in optB88-vdW and 0.27 (30%) in RPBE. These are too few for a pass.", "A lower arrangement may exist. A fragment that is no step's reactant has seldom had such a start.", "Of 161 random states and tops on covered faces, a search twice as long from another seed found one lower by over 0.1 eV for 29 (18%), by 1.12 eV at most, and only a higher one for 25. It found one for 1 of the 2 that had none.", "In 14 random cases with no spin in the narrower cells, VASP's r²SCAN+rVV10 gave the saddles' heights over their two ends within 0.008 eV of this program's on average (1.0% of their mean size), and 0.04 eV at worst."], "outcome": "The top is a saddle that was converged on DFT's forces, with a negative curvature along its mode. DFT relaxations from its two sides gave the structures before and after it. Those could stop at 0.05 eV/Å, so either may be a shelf and no true minimum.", "top_above_the_reactants_eV": {"covered": {"rev-vdW-DF2": 0.7, "r²SCAN+rVV10": 0.85, "optB88-vdW": 0.81, "RPBE": 0.95, "range": "0.25 eV, 30% of their mean size (0.15 eV without RPBE)"}, "clean": {"rev-vdW-DF2": 1.34, "r²SCAN+rVV10": 1.31, "optB88-vdW": 1.43, "RPBE": 1.69}}, "top_above_the_free_molecule_eV": {"covered": {"rev-vdW-DF2": -1.86, "r²SCAN+rVV10": -1.58, "optB88-vdW": -1.95, "RPBE": 0.15, "range": "2.10 eV, 152% of their mean size (0.37 eV without RPBE)", "signs": "differ, but only by RPBE's"}, "clean": {"rev-vdW-DF2": -0.27, "r²SCAN+rVV10": -0.14, "optB88-vdW": -0.33, "RPBE": 1.6}}, "rise_of_the_top_from_the_clean_face_eV": {"rev-vdW-DF2": -1.59, "r²SCAN+rVV10": -1.44, "optB88-vdW": -1.62, "RPBE": -1.46, "range": "0.18 eV, 12% of their mean size (0.18 eV without RPBE)", "signs": "agree"}, "rates": {"about": "By transition-state theory, at kT/h over the highest in free energy of the top and the two sides, with no tunnelling, diffusion or count of equivalent paths. Where two fragments meet, a constant is per site, and is to be multiplied by both coverages. The adsorbate's atoms vibrate harmonically on a rigid slab, with imaginary modes and those under 50 cm⁻¹ raised to that, which understates the entropy of what is loosely bound. They leave out the layer's own vibrations and the entropy of its arrangements. The products apart have no energy here, so no rise to them is counted.", "°C": [200, 300, 400], "forward": {"rev-vdW-DF2_zero_point_change_to_the_top_eV": -0.18, "rev-vdW-DF2_prefactor_over_the_top_at_300_°C_per_s": "1.6e+12", "log10_rate_constant_per_s": {"rev-vdW-DF2": [6.6, 7.7, 8.4], "r²SCAN+rVV10": [5.1, 6.3, 7.3], "optB88-vdW": [5.5, 6.7, 7.6], "RPBE": [4.1, 5.5, 6.6], "range": [2.5, 2.2, 1.8], "range_without_RPBE": [1.5, 1.4, 1.1]}}, "from_the_gas": {"about": "Of an ideal gas that is trapped at every collision, and then either leaves or takes this step, on 15 sites a nm².", "collisions_per_site_and_s_at_10_Pa": [5200.0, 4700.0, 4300.0], "log10_chance_per_collision": {"rev-vdW-DF2": [0.0, 0.0, 0.0], "r²SCAN+rVV10": [0.0, 0.0, 0.0], "optB88-vdW": [0.0, 0.0, 0.0], "RPBE": [-5.5, -5.4, -5.2], "range": [5.5, 5.4, 5.2], "range_without_RPBE": [0.0, 0.0, 0.0]}}}, "in_rev-vdW-DF2": {"apart": {"Ni(tmeda)Cl2*": "Ni to 1 Ni; Cl to 1 Ni (×2)"}, "along_the_path": {"before": {"eV_against_the_top_on_the_structures_mesh": -0.64, "parting_C7–H9_Å": 1.1, "bonded": "Cl to 1 Ni (×2)"}, "top": {"eV_against_the_top_on_the_structures_mesh": 0.0, "parting_C7–H9_Å": 1.51, "bonded": "C to 1 Ni; H to 2 Ni; Cl to 1 Ni (×2)"}, "after": {"eV_against_the_top_on_the_structures_mesh": -0.33, "parting_C7–H9_Å": 2.26, "bonded": "C to 1 Ni; H to 3 Ni; Cl to 1 Ni (×2)"}}, "at_the_top": {"bonds_to_the_slab_Å": {"C7–Ni(l)": [2.03], "H9–Ni(l)": [1.54, 1.81], "Cl26–Ni(l)": [2.19], "Cl27–Ni(l)": [2.19]}, "own_bonds_Å": {"Ni1–N6": 2.03, "C2–N6": 1.49, "N6–C7": 1.49, "N6–C11": 1.49, "C11–C14": 1.51, "Ni1–N17": 2.03, "C14–N17": 1.5, "N17–C18": 1.49, "N17–C22": 1.48, "Ni1–Cl26": 2.22, "Ni1–Cl27": 2.27}, "bader_charge_e": -0.16, "bader_charges_e": {"Ni1": 0.7, "C2": 0.29, "N6": -0.9, "C7": 0.1, "C11": 0.28, "C14": 0.29, "N17": -0.92, "C18": 0.26, "C22": 0.29, "Cl26": -0.5, "Cl27": -0.5}, "work_function_eV": {"the_layer_alone": 5.33, "with_it": 3.75}, "moment_of_the_cell_μB": {"the_layer_alone": 5.74, "with_it": 2.73}, "wavenumbers_cm-1": "732i 30 47 49 86 87 103 138 162 174 179 197 219 223 237 246 251 276 283 289 296 300 323 383 387 416 451 455 484 549 591 746 766 786 919 931 946 977 988 1041 1052 1067 1078 1103 1143 1160 1176 1215 1217 1254 1269 1331 1365 1366 1379 1398 1408 1412 1422 1431 1435 1439 1442 1452 1465 1665 2878 2885 2896 2914 2915 2928 2946 2972 2999 3007 3019 3025 3049 3058 3060", "structure_Å": "Ni1 0.00 0.00 5.04; C2 -2.18 -0.69 6.75; H3 -1.39 -0.62 7.50; H4 -2.96 -1.39 7.09; H5 -2.62 0.31 6.62; N6 -1.63 -1.14 5.45; C7 -2.74 -1.11 4.46; H8 -3.22 -0.12 4.50; H9 -1.75 -1.03 3.33; H10 -3.46 -1.92 4.70; C11 -1.08 -2.52 5.54; H12 -1.84 -3.22 5.94; H13 -0.84 -2.85 4.51; C14 0.16 -2.51 6.41; H15 0.65 -3.49 6.41; H16 -0.09 -2.26 7.45; N17 1.11 -1.47 5.90; C18 2.06 -2.09 4.94; H19 2.70 -1.32 4.50; H20 2.68 -2.84 5.46; H21 1.50 -2.59 4.13; C22 1.89 -0.92 7.04; H23 2.64 -0.22 6.66; H24 2.40 -1.75 7.57; H25 1.22 -0.39 7.73; Cl26 -1.29 1.76 4.64; Cl27 1.84 1.27 4.68; Ni(l) -2.89 -1.70 2.52; Ni(l) -0.41 -1.65 2.28; Ni(l) -0.64 2.09 2.57; Ni(l) 1.93 2.04 2.63"}}, "notes": ["Each method takes the free molecule at its own lowest spin, with 0 unpaired electrons in rev-vdW-DF2, but 2 in r²SCAN+rVV10 and 2 in RPBE. On the surface they all began from rev-vdW-DF2's spin, so one that favours another may bind it too weakly, by up to several tenths of an eV.", "Ni(tmeda)Cl2* is taken as it lands from the gas, with no full bond from its Ni to the slab. A form with one may be much lower, and may be the one in which it lands on another face."], "doubts": ["Some of these results are doubtful; see the notes after them."], "notes_on_the_results": {"doubts": ["Ni(tmeda)Cl2* has a moment in r²SCAN+rVV10 and RPBE that differs from rev-vdW-DF2's by over 2 μB, so that energy may include the slab's own magnetism.", "Ni(tmeda)Cl2* had the program's warning on its electronic state: unconfirmed state.", "In rev-vdW-DF2 1 of 4 starts of Ni(tmeda)Cl2* didn't stay as they were. The lowest of those became Ni(tmeda)* + 2 Cl*, 1.46 eV below the given state, which may be short-lived.", "The top has a moment in r²SCAN+rVV10 and RPBE that differs from rev-vdW-DF2's by over 2 μB, so that energy may include the slab's own magnetism.", "The top had the program's warning on its electronic state: unconfirmed state.", "The layer alone has a moment in r²SCAN+rVV10 and RPBE that differs from rev-vdW-DF2's by over 2 μB, so that energy may include the slab's own magnetism.", "The layer alone had the program's warning on its electronic state: unconfirmed state."]}, "run_times": ["a search for a fragment's layers with the learned potential PET-MAD (151 atoms): 4,336 s on 16 vCPUs (AMD EPYC).", "anneals by molecular dynamics, and relaxations with a learned potential, and not DFT (148 atoms): 65 s on one shared H100.", "relaxations with a learned potential, and not DFT (148 atoms): 2 s on one shared H100.", "rev-vdW-DF2 relaxation of a slab in our DFT code, 4 runs (148 atoms): 333 to 999 s each on 16 vCPUs (AMD EPYC).", "rev-vdW-DF2 single point on a slab in our DFT code, with a search for lower electronic states, 3 runs (148 to 175 atoms): 835 to 1,396 s each on 32 vCPUs (AMD EPYC, Intel Xeon).", "a search for a fragment's poses with the learned potential PET-MAD (175 atoms): 2,976 s on 16 vCPUs (Intel Xeon).", "a search for a step's saddles with the learned potential PET-MAD (175 atoms): 1,496 s on 16 vCPUs (Intel Xeon).", "rev-vdW-DF2 search for a saddle and its ends in our DFT code, with the learned potential PET-MAD choosing the steps (175 atoms): 11,163 s on 16 vCPUs (Intel Xeon).", "r²SCAN+rVV10 single point on a slab in our DFT code, with a search for lower electronic states, 2 runs (148 to 175 atoms): 904 to 1,917 s each on 32 vCPUs (AMD EPYC).", "optB88-vdW single point on a slab in our DFT code, with a search for lower electronic states, 2 runs (148 to 175 atoms): 424 to 1,820 s each on 32 vCPUs (AMD EPYC, Intel Xeon).", "RPBE single point on a slab in our DFT code, with a search for lower electronic states, 2 runs (148 to 175 atoms): 312 to 780 s each on 32 vCPUs (AMD EPYC, Intel Xeon).", "rev-vdW-DF2 single point on a slab in our DFT code, with a search for lower electronic states (148 atoms): 471 s on 16 vCPUs (AMD EPYC).", "rev-vdW-DF2 force constants of an adsorbate by finite differences in our DFT code, 5 runs (175 atoms): 3,611 to 5,469 s each on 16 vCPUs (AMD EPYC, Intel Xeon)."]}